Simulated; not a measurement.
{"formula": "Tb4SiBr6", "space_group": "Pbam", "property": "relaxed structure and formation energy", "method": {"name": "r²SCAN+rVV10", "program": "our DFT code", "known_error": "On compounds with a large volume per atom in our tests, it missed measured formation enthalpies by 0.06 eV per atom and volumes by 1.7% on average. Its competing phases and elements may have used any of our builds. Put on one zero, their energies agreed within 0.13 meV per atom in nine of ten, but about one magnetic run in fifty ended in another state."}, "notes": ["The hull is built from a list of measured and predicted phases of these elements, in the same method. Most of those were relaxed by a learned potential and then loosely by DFT, which in a few left the potential's cell as it was.", "The states at the Fermi level are averaged over about 0.1 eV.", "A label such as Tb1 counts that element's sites, in the structure's order.", "Our list of phases has no other structure of this formula, so none was compared.", "Tb is calculated as trivalent, with its 4f electrons held in the core, so their moment and levels are left out. Its PAW file is pslibrary's, regenerated with an added f projector that was set by agreement with VASP.", "Holding 4f in the core leaves false steps in formation energy from one lanthanide to the next. The energy above the hull mostly cancels these steps. A frozen 4f shell overstates the lanthanides' contraction."], "values": {"formation_energy_eV_per_atom": -1.818, "energy_above_hull_meV_per_atom": 0, "band_gap_eV": 0.0, "states_at_fermi_level_per_eV_per_atom": 0.29, "unenhanced_sommerfeld_coefficient_mJ_per_K2_per_mol_of_atoms": 0.69, "density_g_per_cm3": 5.18, "volume_Å3_per_atom": 33.29, "magnetic_order_without_4f_moments": "none", "dimensions_of_bonding": 3, "is_polar": false, "nearest_neighbours_Å": {"Tb–Si": 2.72, "Tb–Br": 2.89}, "neighbours": {"Tb1": "1 Si at 2.72 Å and 5 Br (4 at 2.89 and 1 at 2.95 Å)", "Tb2": "2 Si at 2.78 Å and 4 Br (3 at 2.95 and 1 at 2.96 Å)", "Si": "6 Tb (2 at 2.72 and 4 at 2.78 Å) [octahedron]", "Br1": "3 Tb at 2.95 Å", "Br2": "3 Tb (2 at 2.89 and 1 at 2.95 Å)", "Br3": "3 Tb (2 at 2.89 and 1 at 2.96 Å)"}, "shortest_distances_of_other_pairs_Å": {"Tb–Tb": 3.83}, "lowest_mixture_of_other_formulas": [{"formula": "Tb3SiBr3", "space_group": "I4_132", "share_of_atoms": 0.636, "formation_energy_eV_per_atom": -1.622, "structure_is_from": "the Materials Project"}, {"formula": "TbBr3", "space_group": "Cmcm", "share_of_atoms": 0.364, "formation_energy_eV_per_atom": -2.144, "structure_is_by_analogy": true}], "energy_above_that_mixture_meV_per_atom": -6}, "measured": ["Measured at an unlisted temperature: a = 13.061 Å, b = 13.859 Å and c = 4.041 Å (Mattausch et al., Zeitschrift für Kristallographie - New Crystal Structures 218, 282, 2003; COD 8100410). The relaxed volume is 0.1% larger. In the measured cell, the relaxed fractional coordinates put every atom within 0.02 Å of its measured place.", "Measured: volume 33.25 Å³/atom (293 K, diffraction)."], "structure": {"cell": {"a": 13.089, "b": 13.91, "c": 4.022}, "sites": [["Tb", "4g", 0.119, 0.1599, 0], ["Tb", "4h", 0.1197, 0.9211, 0.5], ["Si", "2a", 0, 0, 0], ["Br", "4g", 0.2415, 0.3377, 0], ["Br", "4h", 0, 0.2585, 0.5], ["Br", "4h", 0.2419, 0.5891, 0.5]], "relaxed_in": "r²SCAN+rVV10", "before_relaxation": {"source": "a measured one from the Crystallography Open Database", "space_group": "Pbam", "cell": {"a": 13.061, "b": 13.859, "c": 4.041}, "sites": [["Tb", "4g", 0.1193, 0.1605, 0], ["Tb", "4h", 0.1193, 0.9212, 0.5], ["Si", "2a", 0, 0, 0], ["Br", "4g", 0.2425, 0.3378, 0], ["Br", "4h", 0.0009, 0.2592, 0.5], ["Br", "4h", 0.2418, 0.5896, 0.5]]}}, "notes_on_the_results": {"notes": ["DFT reaches this structure both by itself and after a learned potential has taken the relaxation's first steps. No distortion of lower symmetry was looked for, except any that an order of spins or orbitals brings, so the crystal may be unstable against one.", "Through its 5 Br, Tb1 shares edges with 2 Tb, and corners with 6 Tb (Tb–Br–Tb 83 to 132°). Through its 4 Br, Tb2 shares corners with 8 Tb (Tb–Br–Tb 83 to 132°). That count leaves out Si.", "The formation energy is relative to hcp Tb (taken without spin, though weak 5d moments would lower that metal by about 20 meV per atom in r²SCAN with 4f frozen), diamond Si and solid Br₂.", "The relaxed crystal is itself among the listed phases, one from the Materials Project, and the Materials Project or the COD lists a sample in its space group.", "No lower state came from starting with parallel or opposed spins."]}, "run_times": {"relaxation_and_ground_state": ["The learned potential PET-OMat, first guess at the structure, which DFT may not use (22 atoms): 11 s on 4 vCPUs (AMD EPYC).", "Our DFT code, r²SCAN+rVV10 single point, 3 runs (22 atoms): from 30 s (32 k-points, light settings) to 36 s (12 k-points, spin-polarised) on 4 vCPUs (AMD EPYC), summing to 1.7 min.", "Our DFT code, r²SCAN+rVV10 single point, 10 runs: from 15 s to 40 s (both of those: 22 atoms, 32 k-points, spin-polarised, light settings) on 16 vCPUs (AMD EPYC), summing to 4.0 min.", "Our DFT code, r²SCAN+rVV10 relaxation, 2 runs (22 atoms): 11 s (24 k-points, 2 steps) and 30 s (48 k-points, 6 steps) on 16 vCPUs (AMD EPYC).", "Our DFT code, r²SCAN+rVV10 single point with band energies (22 atoms, 56 k-points, bands at 89 k-points): 41 s on 16 vCPUs (AMD EPYC).", "Together these used 93 vCPU-minutes."]}}